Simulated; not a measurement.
{"formula": "Sn3(PO4)F3", "space_group": "R3", "property": "piezoelectric response", "method": {"name": "r²SCAN, from the Berry phases and stresses of strained cells, the Born charges and the vibrations at Γ, at 0 K", "program": "dft", "known_error": "In our tests of r²SCAN on three crystals like wurtzite, d₃₃ was 2 to 20% from the measured one, and a soft crystal's coefficients, or those whose electrons' and atoms' parts largely cancel, can be much further off."}, "notes": ["The coefficients are the independent ones of one domain, in Voigt's notation, with x along a and y in the plane of a and b. e is for a held strain, and d for a free crystal.", "The values leave out spin–orbit coupling.", "The remaining notes are on the crystal's structure and ground state.", "The gap in r²SCAN is typically 20 to 30% too narrow, by our tests."], "structure": {"cell": {"a": 11.954, "c": 4.64}, "sites": [["Sn", "9b", 0.0961, 0.5487, 0], ["P", "3a", 0, 0, 0.8363], ["O", "3a", 0, 0, 0.5009], ["O", "9b", 0.0851, 0.9445, 0.9358], ["F", "9b", 0.1317, 0.3967, 0.0547]], "relaxed_in": "r²SCAN", "starting_structure": "a measured one from the Crystallography Open Database"}, "values": {"largest_longitudinal_e_C_per_m2": 1.19, "largest_longitudinal_d_pC_per_N": 40.9, "largest_shear_d_pC_per_N": 79.9, "size_of_hydrostatic_d_pC_per_N": 22.0, "largest_longitudinal_g_mV_m_per_N": 220, "largest_thickness_coupling_k2_percent": 21.2, "largest_shear_thickness_coupling_k2_percent": 27.2, "largest_clamped_film_e31f_C_per_m2": 0.87, "largest_harvesting_figure_GPa": 4.0, "e_C_per_m2": {"e11": 0.1, "e14": 0.05, "e15": -0.95, "e22": 0.09, "e31": -0.22, "e33": -1.07}, "d_pC_per_N": {"d11": 10.0, "d14": 0.0, "d15": -74.1, "d22": -11.1, "d31": -2.6, "d33": -16.8}, "elastic_constants_GPa": {"C11": 32.2, "C12": 6.4, "C13": 7.2, "C33": 61.8, "C44": 15.0, "C14": 5.1, "C15": 2.2}}, "ground_state": {"method": "r²SCAN", "program": "dft", "energy_above_hull_meV_per_atom": 0, "magnetic_order": "none"}, "notes_on_the_results": {"notes": ["The longitudinal e is largest in size along (x, y, z) = (0.44, 0.44, 0.78), at −1.19 C/m². Of that, +0.31 comes from the electrons with the atoms held, and −1.50 from the atoms' shifts, to which the vibration at 268 cm⁻¹ (49% O, 29% Sn and 19% P, by kinetic energy) gives −0.77.", "A plate's most nearly longitudinal thickness vibration has a coupling k² of up to 21.2%, with the plate's normal along (x, y, z) = (0.19, 0.83, 0.53). Along it, the static permittivity with the cell held is 16.3, and the stiffness against stretching is 30 GPa. A shear thickness vibration's k² is up to 27.2%, with the normal along (x, y, z) = (0.14, 0.98, 0.12).", "In a film that its substrate holds in the plane, the transverse coefficient e₃₁,f, which is the charge on its faces for a stretch in the plane, is up to 0.87 C/m² in size, with the film's normal along (x, y, z) = (−0.63, −0.63, 0.45). The harvesting figure e₃₁,f²/ε is up to 4.0 GPa, with the normal along (x, y, z) = (−0.29, 0.82, 0.49), where the film's relative permittivity is 21.1.", "In size, the largest longitudinal d is 40.9 pC/N, along (x, y, z) = (0.20, 0.81, 0.56). The largest voltage coefficient g of a plate with electrodes on its faces, which is d over the free crystal's permittivity, both along its normal, is 220 mV m/N, along (x, y, z) = (0.17, 0.67, 0.72). The largest shear coefficient of any cut is 79.9 pC/N in size, with the field along (x, y, z) = (0.71, 0.71, 0.00), and the shear in a plane that contains the field. The hydrostatic coefficient, which is the polarisation that an equal pressure on all sides gives, is 22.0 pC/N in size. The least principal strain coefficient for a field along the polar axis is too unsure to count as a result, since a small error in the forces would change it by more than a quarter. The smaller entries of d are as uncertain, though the largest is firm.", "Those oversensitive figures came out as follows: the least principal strain coefficient 2.6 pC/N."]}, "run_times": {"this_property": ["r²SCAN DFPT Γ-point phonons, permittivity and Born charges with their ground state (11 atoms, 54 k-points, 96-point k-mesh for the field's response in a reduced basis): 2.3 min on 16 vCPUs (AMD EPYC).", "r²SCAN single point with Berry-phase polarisation (11 atoms, 6×6×6 k-mesh): 38 s on 4 vCPUs (AMD EPYC).", "r²SCAN single point with Berry-phase polarisation, 4 runs (11 atoms, 6×6×6 k-mesh): 19 to 34 s each on 16 vCPUs, summing to 98 s.", "Together these used 66 vCPU-minutes."]}}